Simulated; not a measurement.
{"formula": "TaVS4", "space_group": "P2/m", "property": "electric field gradients and quadrupole couplings", "method": {"name": "r²SCAN+rVV10", "program": "dft", "known_error": "In our tests on 74 crystals, none a known magnet or with a U, 83 quadrupole couplings lay typically 10% from the measured ones, but small ones can be far off, and in four salts with nearly degenerate d orbitals Fe's Mössbauer splittings were mostly 1.6 to 3 times too large."}, "notes": ["Spin–orbit coupling is left out, which can move the gradients at and beside Ta. In our tests it moved some heavy elements' by next to nothing, and Bi's in Bi₂Se₃ by over half.", "The gradients are those of the magnetic state, whose order, uneven filling of the orbitals or slight distortion can give a site a gradient or an asymmetry that the structure's symmetry forbids.", "The remaining notes are on the crystal's structure and ground state.", "Without a U, r²SCAN+rVV10 can turn an insulating sulfide or selenide with moments into a metal, as r²SCAN did GaV₄S₈ in our tests, though most such metals had no gap in HSE06 either.", "r²SCAN+rVV10 can give a metal moments that are too large, or that the real one lacks, and can choose the wrong order."], "caution": "Some of these results are doubtful; see the notes after them.", "structure": {"cell": {"a": 5.834, "b": 3.364, "c": 6.311, "beta": 108.61}, "sites": [["Ta", "1a", 0, 0, 0], ["V", "1e", 0.5, 0.5, 0], ["S", "2m", 0.2563, 0, 0.7606], ["S", "2n", 0.2532, 0.5, 0.2467]], "relaxed_in": "r²SCAN+rVV10", "starting_structure": "a calculated one from the Alexandria database"}, "values": {"sites": null}, "ground_state": {"method": "r²SCAN+rVV10", "program": "dft", "energy_above_hull_meV_per_atom": 13, "magnetic_order": "antiferromagnetic"}, "notes_on_the_results": {"notes": ["The gradients are for atoms at rest. Vzz is the tensor's principal value of largest size, in 10²¹ V/m², and η its asymmetry. C_Q is the size of eQVzz/h, for ⁵¹V, which has spin 7/2 and Q = −52 mb (Stone, IAEA, INDC(NDS)-0833, 2021). A site's number counts its element's sites in the structure's order. None is given as a value, since a gradient at V didn't settle.", "The gradient at V didn't settle, since its Vzz of about −3.70 changes by 1.65 on a coarser mesh of k-points.", "Vzz at other sites: Ta −13.4, S1 −2.64, S2 +1.86.", "At another element's site that isn't called unsure, a coarser mesh of k-points may change the gradient by up to a quarter, or by 0.04 × 10²¹ V/m² where it is small.", "The remaining notes are on the crystal's structure and ground state.", "Another structure of this formula, one from our own calculations in space group Pmn2_1, lies 8 meV per atom below the crystal."]}, "run_times": {"this_property": ["r²SCAN+rVV10 single point with electric field gradients, 2 runs (12 atoms, spin-polarised): 38 s (384 k-points) and 4.2 min (800 k-points) on 16 vCPUs (AMD EPYC)."]}}